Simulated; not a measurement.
{"material": "amorphous Si₅₁N₃₆H₁₃ at 2.370 g/cm³", "family": "covalent amorphous films", "design": {"base": "Si", "second": "N", "second_percent": 36, "third": "H", "third_percent": 13, "fourth": null, "fourth_percent": 0, "packing": 89}, "nominal_atomic_percent": {"H": 13.0, "N": 36.0, "Si": 51.0}, "method": "One cell of this glass, which learned potentials quenched from the melt and DFT then relaxed. One cell's values scatter about the glass's. Springs hindered gas molecules from forming while it was hot, and where there is Si they also hinder any O from bonding to C or H. The density is an input. So fast a quench leaves far more dangling bonds than a real film has, and the composition may really crystallise or unmix. VASP then calculated the cells in r²SCAN+rVV10 at one k-point, without spin. A cell counts as relaxed if no force is over 0.15 eV/Å. A learned potential proposes how the ions follow a strain or a field, and directions in which it slides are pinned. That can leave one cell's modulus a fifth too high. The moduli are Voigt's averages, an upper bound. Neighbours are counted within 0.4 Å of the sum of their covalent radii but not across four-membered rings, and their means are over the atoms other than hydrogen. The mean bond length averages each kind of bond's median, and leaves out bonds to hydrogen. The formation energy is from the elements' crystals and molecules, whose runs had their own cutoff and k-meshes, with no correction. The electrons' responses are plain r²SCAN's. The spectrum is of independent electrons on a finer mesh, with the empty bands raised by HSE06's shift. The index is at 633 nm, from ε∞ in a finite field, with that spectrum's dispersion. A defect's absorption can pull a cell's index below √ε∞.", "check_against_measurements": {"summary": "Against measurements on deposited films, at their measured densities, this method's mean error, and its root-mean-square error in a change, were: Young's modulus 15% high and 31% (9 cases, and 4 with no value); index 31% high and 76% (10 cases, and 7 with no value); dielectric constant κ 4% low and 23% (13 cases, and 1 with no value). Over amorphous materials of all sorts, they were 1% high and 2% for 50 bond lengths, and 1% high and 13% for 53 coordination numbers. The index did no better than predicting no change. No formation energy or thermal conductivity was compared.", "properties": {"Young's modulus": {"bar": "missed, with an error in a change of 31%, against a bar of 22% and 143% for predicting no change", "least_change_taken_as_resolved": "37%"}, "dielectric constant κ": {"bar": "missed, with an error in a change of 23%, against a bar of 15% and 40% for predicting no change", "least_change_taken_as_resolved": "27%"}, "mean bond length": {"bar": "missed, with an error in a change of 2.7% among films, against a bar of 2% and 22% for predicting no change", "least_change_taken_as_resolved": "4%"}, "mean coordination number": {"bar": "missed, with an error in a change of 13% (15% among films), against a bar of 10% and 69% for predicting no change", "least_change_taken_as_resolved": "17%"}}, "failed": {"refractive index": "an error in a change of 76%, against a bar of 3.5% and 18% for predicting no change"}}, "atoms_in_the_cell": {"H": 15, "N": 39, "Si": 56}, "density_g_per_cm3": 2.37, "youngs_modulus_gpa": 141.667, "mean_coordination": 3.579, "mean_bond_length_angstrom": 1.922, "formation_energy_ev_per_atom": -0.575, "pressure_gpa": -1.075, "bulk_modulus_gpa": 85.18, "shear_modulus_gpa": 57.927, "failures": [], "structure_from_the_learned_potential": {"cubic_cell_side_angstrom": 11.435, "positions_angstrom": {"H": [[7.95, 1.938, 3.81], [0.771, 5.664, 5.924], [8.88, 1.723, 1.334], [1.439, 4.9, 8.171], [9.69, 6.137, 11.101], [6.353, 2.964, 5.251], [4.766, 2.932, 8.218], [10.066, 5.073, 8.865], [2.823, 3.187, 7.211], [10.835, 4.574, 3.688], [9.483, 3.531, 6.362], [7.337, 5.423, 10.392], [4.824, 4.201, 6.158], [6.501, 4.367, 7.912], [3.843, 10.484, 1.974]], "N": [[3.291, 0.695, 6.428], [1.85, 4.068, 3.043], [4.897, 10.813, 8.407], [0.871, 6.661, 2.904], [11.356, 4.671, 1.114], [3.709, 5.993, 2.522], [8.019, 7.65, 0.818], [4.628, 10.787, 4.322], [5.444, 4.993, 0.722], [2.687, 7.112, 7.939], [2.5, 1.39, 1.133], [1.681, 10.924, 4.528], [0.449, 1.556, 3.097], [9.44, 6.87, 3.187], [2.955, 1.929, 9.814], [3.694, 9.244, 6.185], [11.336, 7.038, 7.908], [11.139, 9.084, 3.645], [4.589, 0.003, 11.186], [0.844, 1.576, 7.877], [6.489, 9.349, 10.437], [9.374, 8.249, 9.844], [8.301, 4.915, 1.325], [1.793, 10.981, 10.684], [0.477, 3.544, 10.033], [1.222, 2.252, 5.36], [0.954, 6.162, 10.371], [10.899, 7.889, 0.894], [2.167, 9.934, 8.009], [6.549, 6.589, 2.876], [1.089, 8.303, 5.832], [5.132, 7.826, 0.901], [4.101, 6.379, 10.134], [3.655, 9.064, 10.162], [0.697, 8.685, 9.954], [2.706, 4.496, 0.367], [2.349, 7.721, 0.774], [3.274, 1.753, 3.774], [2.747, 8.565, 3.587]], "Si": [[0.872, 1.092, 1.532], [1.286, 6.273, 8.644], [9.478, 7.645, 11.404], [9.418, 0.304, 10.124], [5.585, 5.133, 7.029], [0.446, 0.737, 4.731], [10.22, 10.07, 7.129], [9.776, 4.683, 0.444], [9.773, 9.329, 4.856], [9.331, 7.057, 5.041], [0.029, 6.929, 6.161], [6.327, 8.026, 7.718], [7.621, 9.801, 3.982], [2.077, 9.656, 9.68], [3.243, 4.331, 2.028], [1.188, 2.071, 9.515], [0.441, 4.992, 2.75], [6.167, 11.156, 5.157], [6.26, 7.829, 4.154], [4.981, 10.183, 10.034], [7.769, 8.835, 9.286], [1.305, 9.239, 4.368], [7.016, 4.523, 0.123], [0.878, 7.621, 11.307], [3.554, 10.669, 7.303], [4.174, 4.836, 10.888], [2.478, 7.246, 2.482], [1.101, 4.657, 11.198], [6.254, 10.383, 7.358], [5.233, 6.345, 1.803], [10.937, 0.833, 6.917], [8.037, 0.815, 0.487], [8.099, 6.477, 2.149], [3.252, 0.309, 4.717], [7.086, 6.704, 5.978], [2.356, 8.506, 6.983], [10.81, 8.445, 8.8], [1.758, 2.58, 3.811], [10.908, 7.679, 2.641], [8.351, 10.752, 8.256], [8.98, 2.179, 6.778], [7.276, 1.807, 5.134], [3.884, 1.979, 2.175], [8.66, 2.294, 9.097], [4.185, 9.063, 4.501], [4.928, 11.396, 1.513], [3.022, 0.704, 11.031], [4.35, 6.722, 8.422], [4.487, 2.849, 9.663], [6.762, 2.389, 10.591], [3.806, 7.747, 11.216], [10.19, 3.88, 9.738], [6.618, 8.712, 0.608], [7.061, 10.607, 1.853], [2.138, 1.969, 6.788], [0.243, 0.409, 10.811]]}}, "structure_relaxed_by_dft": {"cubic_cell_side_angstrom": 11.435, "positions_angstrom": {"H": [[8.033, 1.87, 3.819], [0.752, 5.65, 5.917], [8.864, 1.678, 1.302], [1.424, 4.891, 8.169], [9.672, 6.134, 11.051], [6.422, 3.0, 5.172], [4.8, 2.933, 8.221], [10.031, 5.104, 8.897], [2.898, 3.235, 7.268], [10.792, 4.587, 3.673], [9.46, 3.598, 6.372], [7.342, 5.403, 10.383], [4.829, 4.172, 6.129], [6.545, 4.312, 7.861], [3.898, 10.454, 1.972]], "N": [[3.32, 0.719, 6.436], [1.831, 4.072, 3.028], [4.9, 10.795, 8.393], [0.857, 6.668, 2.888], [11.348, 4.706, 1.1], [3.692, 6.003, 2.501], [8.01, 7.645, 0.82], [4.623, 10.797, 4.322], [5.443, 4.997, 0.712], [2.681, 7.105, 7.932], [2.52, 1.308, 1.175], [1.677, 10.928, 4.632], [0.49, 1.509, 3.157], [9.417, 6.891, 3.206], [2.958, 1.951, 9.844], [3.69, 9.24, 6.178], [11.326, 7.063, 7.907], [11.11, 9.074, 3.689], [4.601, 0.009, 11.169], [0.887, 1.613, 7.86], [6.484, 9.345, 10.422], [9.345, 8.273, 9.825], [8.303, 4.923, 1.321], [1.777, 11.024, 10.658], [0.47, 3.563, 10.011], [1.3, 2.303, 5.382], [0.946, 6.176, 10.369], [10.872, 7.882, 0.891], [2.164, 9.937, 8.002], [6.53, 6.592, 2.871], [1.091, 8.289, 5.829], [5.13, 7.827, 0.885], [4.101, 6.382, 10.124], [3.636, 9.084, 10.159], [0.684, 8.703, 9.952], [2.703, 4.515, 0.358], [2.341, 7.717, 0.766], [3.281, 1.764, 3.766], [2.736, 8.574, 3.591]], "Si": [[1.011, 0.463, 1.816], [1.267, 6.27, 8.642], [9.456, 7.642, 11.383], [9.508, 0.275, 10.076], [5.584, 5.093, 7.024], [0.476, 0.805, 4.781], [10.22, 10.125, 7.144], [9.776, 4.711, 0.438], [9.744, 9.338, 4.889], [9.312, 7.053, 5.058], [0.025, 6.925, 6.16], [6.296, 8.013, 7.706], [7.612, 9.812, 3.958], [2.052, 9.697, 9.684], [3.221, 4.335, 2.029], [1.166, 2.05, 9.527], [0.423, 4.994, 2.745], [6.158, 11.169, 5.156], [6.25, 7.842, 4.143], [4.975, 10.19, 10.025], [7.753, 8.872, 9.244], [1.291, 9.262, 4.386], [7.012, 4.506, 0.119], [0.865, 7.639, 11.304], [3.55, 10.677, 7.294], [4.175, 4.834, 10.878], [2.46, 7.263, 2.474], [1.096, 4.661, 11.188], [6.245, 10.361, 7.336], [5.219, 6.348, 1.793], [10.965, 0.893, 6.942], [8.07, 0.76, 0.417], [8.088, 6.483, 2.156], [3.249, 0.335, 4.725], [7.059, 6.686, 5.965], [2.348, 8.511, 6.986], [10.802, 8.477, 8.798], [1.74, 2.572, 3.785], [10.893, 7.698, 2.643], [8.318, 10.808, 8.233], [9.0, 2.224, 6.781], [7.312, 1.808, 5.128], [3.847, 1.964, 2.147], [8.669, 2.251, 9.099], [4.171, 9.079, 4.497], [4.931, 11.407, 1.489], [3.009, 0.71, 11.063], [4.34, 6.705, 8.406], [4.483, 2.834, 9.66], [6.763, 2.356, 10.584], [3.794, 7.767, 11.202], [10.182, 3.886, 9.736], [6.615, 8.713, 0.596], [7.071, 10.61, 1.829], [2.201, 2.031, 6.802], [0.244, 0.491, 10.937]]}}, "run_times": ["melt and quenches on learned NEPs in LAMMPS, and an anneal on PET-MAD-S 1.6, 6 runs (110 to 111 atoms): 6,051 to 6,250 s each on 4 vCPUs (AMD EPYC).", "r²SCAN+rVV10 relaxation in VASP, 6 runs (110 to 111 atoms): 471 to 884 s each on 16 vCPUs (AMD EPYC).", "r²SCAN response to a field in VASP, 4 runs (110 to 111 atoms): 1,207 to 2,341 s each on 16 vCPUs (AMD EPYC).", "r²SCAN response to a field in VASP (again, by damped steps, as the Born charges had missed their sum rule), 2 runs (110 to 111 atoms): 1,785 to 3,647 s each on 16 vCPUs (AMD EPYC, Intel Xeon).", "r²SCAN+rVV10 force constants in VASP, 4 runs (110 to 111 atoms): 450 to 1,320 s each on 16 vCPUs (AMD EPYC, Intel Xeon).", "r²SCAN+rVV10 elastic constants in VASP, 6 runs (110 to 111 atoms): 716 to 1,687 s each on 16 vCPUs (AMD EPYC, Intel Xeon).", "HSE06 levels in VASP, 4 runs (110 to 111 atoms): 104 to 165 s each on 16 vCPUs (AMD EPYC).", "r²SCAN optical spectrum in VASP, 4 runs (110 to 111 atoms): 524 to 802 s each on 16 vCPUs (AMD EPYC)."]}